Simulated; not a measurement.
{"formula": "Pb5(PO4)3Cl", "space_group": "P6_3/m", "property": "surface energy and band edges", "of": {"face": "(1 0 -1 2)", "termination": "O (out of Pb2O), with half a plane of Pb2O2 at 0.31 Å, O at 0.62 Å, half a plane of Pb2P2O2 at 0.92 Å, half a plane of Pb2O2 at 1.31 Å, 2 Pb (out of Pb2O) at 1.70 Å and O at 1.85 Å beneath it as cut"}, "method": {"name": "r²SCAN on a slab, with HSE06 for the band edges that are marked so", "program": "dft", "known_error": "In our tests on ten faces, ionisation energies were on average 0.4 eV off in HSE06 and 0.8 in r²SCAN, and up to 1.1 and 1.7 too low (MgO), and seven faces' affinities 0.3 and 0.4 eV off on average, and up to 0.9 and 1.2; the surface energy is untested."}, "notes": ["The cut isn't flat, but goes round some atoms.", "The cut breaks 12.7 Pb–O (2.59 to 2.64 Å) and 3.2 Pb–Cl (3.12 Å) bonds per nm², for the two new faces together.", "The slab is bare and stoichiometric. A learned potential (PET-OMat) chose its cut and starting positions, from which r²SCAN relaxed it, with its middle held. A reconstruction may have been missed.", "The remaining notes are on the crystal's structure and ground state.", "The gap in r²SCAN is typically 20 to 30% too narrow, by our tests.", "With spin–orbit coupling a gap in r²SCAN is usually too narrow, so it needn't be nearer the real one than the gap without."], "caution": "The crystal's structure or ground state is in some doubt; see the notes after the results.", "structure": {"cell": {"a": 10.041, "c": 7.312}, "sites": [["Pb", "4f", "1/3", "2/3", 0.0053], ["Pb", "6h", 0.257, 0.0108, 0.25], ["P", "6h", 0.4108, 0.3778, 0.25], ["O", "6h", 0.1417, 0.6549, 0.25], ["O", "6h", 0.5279, 0.1186, 0.25], ["O", "12i", 0.0889, 0.3612, 0.5798], ["Cl", "2b", 0, 0, 0]], "relaxed_in": "r²SCAN", "starting_structure": "a measured one from the Crystallography Open Database", "slab": {"atoms": 252, "thickness_A": 20.2, "surface_cell": {"a": 10.04, "b": 18.87, "gamma": 90.0}}}, "values": {"surface_energy_J_per_m2": 0.33, "ionisation_energy_eV": 6.35, "electron_affinity_eV": 2.52, "ionisation_energy_hse06_eV": 6.85, "electron_affinity_hse06_eV": 2.27, "gap_at_face_eV": 3.83, "tensile_surface_stress_averaged_over_directions_N_per_m": 0.2, "outer_atoms_move_out_from_slab_middle_A": {"O": -0.13}}, "ground_state": {"method": "r²SCAN", "program": "dft", "energy_above_hull_meV_per_atom": 0, "magnetic_order": "none"}, "notes_on_the_results": {"notes": ["The values leave out spin–orbit coupling, which takes the crystal's gap from 3.83 to 3.41 eV, and can move both band edges.", "Another cut of this face gives 0.41 J/m².", "The remaining notes are on the crystal's structure and ground state.", "The ground state's band edges weren't searched for again with spin–orbit coupling, so its gap with that may be too wide."]}, "run_times": {"this_property": ["The learned potential PET-OMat, first guess at the structure, which DFT may not use (42 atoms): 14 s on 4 vCPUs (Intel Xeon).", "The learned potential PET-OMat, screening and relaxations of candidate slabs, 8 runs: from 11 s (at most 128 atoms) to 16 min (at most 200 atoms, 6 faces) on 16 vCPUs, summing to 44 min.", "r²SCAN single point, 17 runs: from 22 s (42 atoms, 324 k-points) to 4.6 min (168 atoms, 4 k-points, cell with vacuum) on 16 vCPUs, summing to 31 min.", "r²SCAN single point, 4 runs (42 atoms): from 40 s (16 k-points) to 1.9 min (32 k-points) on 4 vCPUs (Intel Xeon), summing to 4.2 min.", "r²SCAN relaxation in a fixed cell, 7 runs (cell with vacuum): from 87 s (126 atoms, 6 k-points, 9 steps) to 3.0 min (252 atoms, 2 k-points, 10 steps) on 16 vCPUs, summing to 16 min.", "r²SCAN single point with band energies, 3 runs (cell with vacuum): from 2.7 min (126 atoms, 6 k-points, bands at 14 k-points) to 8.8 min (252 atoms, 4 k-points, bands at 10 k-points) on 16 vCPUs (Intel Xeon), summing to 20 min.", "r²SCAN single point with band energies (42 atoms, 12 k-points, bands at 1 k-point): 16 s on 4 vCPUs (Intel Xeon).", "HSE06 single point with band energies (42 atoms, 12 k-points, bands at 2 k-points): 45 s on 16 vCPUs (AMD EPYC).", "HSE06 single point, 3 runs (cell with vacuum): from 93 s (84 atoms, 4 k-points) to 12 min (168 atoms, 2 k-points) on 16 vCPUs, summing to 23 min.", "Together these used 36 vCPU-hours.", "These runs were for 6 cuts of its faces together."]}}